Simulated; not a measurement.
{"material": "amorphous SiO₂/largely crystalline HfO₂ with an oxide layer of Nd", "family": "dipole layers between amorphous silica and largely crystalline hafnia", "design": {"dopant": "Nd", "codopant": null, "share": 50}, "added_cations_1e14_per_cm2": {"Nd": 7.26}, "method": "Learned potentials made this structure. NEP89 quenched the two films, and PET-MAD relaxed them, and then, with every mass set to 25 u, melted the middle of the stack at 5000 K, held it at 3200 K for 4.5 ps, cooled it to 1400 K in 9 ps and then to 100 K, and relaxed it. r²SCAN in our DFT code at 500 eV (PAW, Γ point, dipole correction) then relaxed it for up to 12 steps, towards 0.12 eV/Å. Atoms tagged 0 stayed where the potentials put them, and those tagged 2 moved as one body. The undoped stacks' and crystalline oxides' values were calculated beforehand in our DFT code, with the same PAW files. A threshold shift is the vacuum step of a blank, which is the same stack with a layer of HfO₂, less this stack's. The learned potential is poor for open 4f shells, so it melted La in place of Nd, and only the DFT relaxation tells the two apart. There Nd is trivalent, with its 4f electrons held in the core, so their levels are left out of the gap.", "check_against_measurements": "This method missed its check: for six elements, differences between mean shifts were 0.32 V off, where 0.25 was allowed and predicting no change gives 0.44. That supports a large change's direction, and not its size. The other quantities are unchecked. No measured shift was compared for Nd.", "limits": "There is no silicon channel, gate metal or fixed charge, and the layer was put at the interface by hand. The potentials have no explicit long-range electrostatics. PET-MAD's energies favour large dipoles more than r²SCAN's do, so it probably exaggerates differences between layers. The slab's free faces can set its gap. The melt's height is fixed by an assumed volume for each oxide, which the added thickness mostly repeats.", "note": "This is one small glass. Its step scatters from glass to glass by 0.6 to 1.2 V, depending on the layer, so only the mean of many is a prediction. A state's shares are as our DFT code divides it among the atoms, and another division would give other shares.", "caution": "Some of these results are doubtful; see the notes after them.", "zero_of_the_shifts": "The blank only adds HfO₂ to HfO₂, which should shift nothing, yet its vacuum step lies 0.26 ± 0.05 V from that of the stack with no layer, for an unknown cause. So the zero of these shifts is unsure by about that much, and those from the blank were mostly more negative than the measured ones.", "threshold_shift_of_all_cells_V": {"mean": -0.508, "standard_error": 0.069, "cells": 127, "mean_from_the_stack_with_no_layer": -0.242}, "r2SCAN": {"vacuum_step_hafnia_less_silica_eV": -1.546, "slab_gap_eV": 4.404, "highest_filled_state_shares": {"O": 0.95, "Si": 0.0, "Hf": 0.03, "Nd": 0.02}, "lowest_empty_state_shares": {"O": 0.41, "Si": 0.0, "Hf": 0.55, "Nd": 0.03}, "threshold_shift_V": -0.398, "largest_force_left_eV_per_angstrom": 0.113, "dopants": {"Nd": {"effective_coordination_number": 5.84, "oxygen_bond_angstrom": 2.432, "share_of_its_oxygens_on_Si": 0.52, "share_of_its_oxygens_on_Hf": 0.61}}, "Si_O_Si_bridges": 40, "oxygens_on_one_Si": 16, "O_O_bonds": 0}, "structure_from_the_learned_potentials": {"cell_angstrom": [10.5, 10.5, 30.0], "elements": "O O O O O Si Si O Si Si Si Si O O O O O O Si O O O Si O Si Si O Si Si O O O O O O Si O O O O Si O O O O Si Si Si O O O Si Si Si O O O O O O O Si O O O Si O O Si Si O O Hf Hf O Hf Hf O Hf O O O O O Hf O O O O Hf O O Hf Hf Hf Hf Hf O Hf O O Hf Hf O O O O O O O O Hf O O Hf O Hf O O O O O Hf O O Hf O O O O O Hf O O O O Hf O Hf O O O Hf O Nd Nd O Nd Nd O O O Nd O O O O O Nd O Nd Nd O O", "tags": "11100010101011010011110001001100010111001110101101010011110111000111000021212112221112111112212111112221211122222222222121111112212221112112122211111111111111111111", "positions_angstrom": [[7.476, 0.736, 10.122], [1.414, 7.759, 10.175], [0.057, 8.199, 12.917], [3.056, 2.138, 5.58], [9.836, 2.84, 7.873], [6.588, 8.017, 8.83], [7.071, 4.978, 17.288], [6.633, 6.939, 7.626], [2.851, 8.239, 9.644], [5.746, 5.693, 7.138], [4.597, 5.366, 13.164], [9.728, 3.36, 6.318], [9.267, 9.489, 10.843], [9.603, 4.499, 13.875], [7.892, 8.933, 8.675], [2.399, 0.332, 10.977], [4.562, 0.267, 6.747], [6.863, 2.815, 7.813], [6.592, 7.424, 12.018], [2.286, 2.892, 11.372], [3.848, 6.413, 14.151], [6.472, 7.531, 10.399], [1.737, 2.535, 6.414], [1.404, 1.349, 7.49], [3.181, 6.99, 6.993], [0.581, 6.358, 10.222], [0.522, 5.616, 8.822], [4.098, 9.515, 7.614], [9.493, 8.12, 11.71], [3.628, 10.131, 13.116], [2.936, 9.624, 8.766], [5.341, 8.984, 8.503], [10.031, 4.957, 6.444], [0.656, 1.282, 12.728], [1.696, 6.51, 6.592], [1.37, 1.53, 11.319], [3.699, 8.563, 11.005], [5.652, 9.941, 15.297], [3.284, 7.019, 8.628], [5.412, 4.876, 8.499], [3.761, 10.144, 11.514], [0.417, 1.692, 10.015], [6.001, 6.009, 12.548], [1.871, 3.975, 7.182], [3.609, 5.109, 11.887], [6.883, 3.196, 6.218], [0.508, 4.324, 14.626], [2.188, 4.355, 12.029], [3.531, 8.483, 6.491], [0.841, 5.791, 15.313], [0.426, 2.668, 5.458], [6.626, 8.93, 14.442], [5.512, 3.273, 8.613], [0.095, 1.511, 8.445], [9.634, 6.883, 10.655], [3.394, 2.758, 16.609], [1.117, 5.332, 11.333], [1.812, 4.128, 13.597], [6.562, 4.777, 6.089], [5.068, 0.393, 10.991], [8.156, 7.534, 12.513], [8.536, 10.167, 9.519], [9.449, 0.382, 8.348], [4.343, 6.039, 6.413], [8.344, 2.953, 5.61], [6.289, 1.48, 10.985], [5.7, 2.755, 10.12], [6.013, 8.659, 12.933], [0.892, 5.282, 7.284], [4.426, 1.811, 6.371], [4.299, 2.592, 7.794], [5.72, 2.302, 5.523], [7.363, 1.877, 24.112], [9.891, 0.483, 19.069], [2.11, 0.733, 24.531], [0.614, 8.178, 20.4], [3.862, 1.884, 24.112], [2.075, 9.663, 20.94], [1.891, 9.413, 17.062], [2.107, 5.987, 24.539], [0.359, 3.137, 22.533], [9.11, 8.426, 24.481], [5.645, 4.504, 20.913], [5.832, 0.828, 17.737], [3.726, 2.626, 20.438], [5.614, 0.733, 24.535], [7.036, 6.277, 18.226], [1.313, 4.494, 18.178], [0.548, 9.168, 18.666], [7.298, 3.25, 20.385], [5.98, 2.181, 15.674], [0.357, 5.662, 22.725], [3.857, 7.137, 24.109], [5.192, 2.801, 17.555], [9.11, 9.794, 23.003], [3.914, 5.726, 19.973], [6.684, 0.211, 19.437], [5.58, 1.979, 20.015], [1.53, 2.527, 17.634], [8.14, 5.065, 16.106], [9.107, 5.985, 24.542], [0.359, 1.88, 24.112], [5.611, 9.798, 23.006], [8.068, 9.715, 14.696], [5.609, 5.989, 24.539], [2.651, 1.667, 19.18], [0.426, 8.794, 15.67], [2.458, 7.142, 20.345], [7.362, 0.412, 22.714], [5.609, 3.175, 24.486], [9.111, 3.172, 24.495], [2.109, 9.8, 23.003], [2.106, 8.428, 24.475], [0.359, 8.388, 22.522], [7.36, 7.134, 24.111], [0.359, 0.415, 22.716], [9.109, 4.544, 23.02], [7.369, 3.134, 22.533], [5.606, 8.429, 24.481], [8.547, 1.833, 15.262], [3.86, 8.389, 22.523], [0.058, 2.487, 19.241], [0.386, 4.467, 19.941], [2.272, 4.338, 20.835], [4.095, 3.889, 18.955], [7.259, 0.634, 16.131], [7.135, 3.628, 18.32], [7.364, 8.384, 22.525], [3.859, 5.661, 22.726], [6.667, 1.958, 12.461], [3.863, 0.415, 22.719], [5.61, 4.549, 23.017], [2.112, 3.174, 24.486], [0.76, 3.091, 15.688], [8.932, 4.36, 20.8], [2.943, 7.912, 16.161], [0.358, 7.136, 24.108], [2.425, 0.131, 15.512], [3.808, 8.811, 20.338], [9.108, 0.728, 24.533], [9.39, 9.5, 20.636], [7.362, 5.661, 22.725], [2.107, 4.547, 23.015], [3.862, 3.137, 22.53], [9.312, 7.079, 15.009], [7.396, 3.549, 14.115], [4.926, 3.981, 13.902], [3.049, 5.383, 16.268], [4.016, 1.533, 14.494], [6.825, 8.834, 18.822], [5.163, 7.214, 20.353], [5.469, 9.908, 20.88], [7.578, 7.221, 20.268], [3.899, 6.338, 18.127], [8.391, 0.255, 17.814], [3.563, 9.276, 18.412], [5.572, 4.657, 16.677], [8.172, 1.43, 20.115], [5.324, 7.955, 17.248], [0.589, 0.764, 17.32], [10.468, 0.63, 14.793], [2.345, 8.295, 13.977], [6.809, 7.558, 15.278], [10.222, 6.443, 19.924]]}, "structure_after_r2SCAN": {"cell_angstrom": [10.5, 10.5, 30.0], "elements": "O O O O O Si Si O Si Si Si Si O O O O O O Si O O O Si O Si Si O Si Si O O O O O O Si O O O O Si O O O O Si Si Si O O O Si Si Si O O O O O O O Si O O O Si O O Si Si O O Hf Hf O Hf Hf O Hf O O O O O Hf O O O O Hf O O Hf Hf Hf Hf Hf O Hf O O Hf Hf O O O O O O O O Hf O O Hf O Hf O O O O O Hf O O Hf O O O O O Hf O O O O Hf O Hf O O O Hf O Nd Nd O Nd Nd O O O Nd O O O O O Nd O Nd Nd O O", "tags": "11100010101011010011110001001100010111001110101101010011110111000111000021212112221112111112212111112221211122222222222121111112212221112112122211111111111111111111", "positions_angstrom": [[7.469, 0.801, 10.066], [1.381, 7.784, 10.147], [0.012, 8.162, 12.78], [3.056, 2.138, 5.58], [9.836, 2.84, 7.873], [6.588, 8.017, 8.83], [6.878, 5.371, 16.975], [6.633, 6.939, 7.626], [2.836, 8.241, 9.639], [5.746, 5.693, 7.138], [4.42, 5.536, 13.001], [9.728, 3.36, 6.318], [9.213, 9.565, 10.839], [9.444, 4.767, 13.638], [7.892, 8.933, 8.675], [2.487, 0.47, 10.859], [4.562, 0.267, 6.747], [6.863, 2.815, 7.813], [6.534, 7.52, 11.983], [2.287, 3.017, 11.273], [3.664, 6.586, 13.976], [6.441, 7.528, 10.374], [1.737, 2.535, 6.414], [1.404, 1.349, 7.49], [3.181, 6.99, 6.993], [0.487, 6.423, 10.174], [0.522, 5.616, 8.822], [4.098, 9.515, 7.614], [9.417, 8.155, 11.614], [3.547, 10.253, 13.075], [2.936, 9.624, 8.766], [5.341, 8.984, 8.503], [10.031, 4.957, 6.444], [0.762, 1.339, 12.673], [1.696, 6.51, 6.592], [1.425, 1.617, 11.252], [3.646, 8.612, 11.019], [5.553, 10.175, 15.121], [3.284, 7.019, 8.628], [5.412, 4.876, 8.499], [3.77, 10.209, 11.486], [0.402, 1.727, 10.005], [5.897, 6.136, 12.532], [1.871, 3.975, 7.182], [3.449, 5.341, 11.697], [6.883, 3.196, 6.218], [0.343, 4.565, 14.394], [2.09, 4.483, 11.906], [3.531, 8.483, 6.491], [0.711, 6.031, 15.066], [0.426, 2.668, 5.458], [6.575, 9.194, 14.284], [5.512, 3.273, 8.613], [0.095, 1.511, 8.445], [9.523, 6.984, 10.49], [3.205, 3.171, 16.28], [0.903, 5.378, 11.31], [1.708, 4.247, 13.471], [6.562, 4.777, 6.089], [5.122, 0.391, 10.995], [8.106, 7.578, 12.465], [8.502, 10.201, 9.492], [9.449, 0.382, 8.348], [4.343, 6.039, 6.413], [8.344, 2.953, 5.61], [6.302, 1.52, 10.968], [5.663, 2.774, 10.12], [5.997, 8.838, 12.778], [0.892, 5.282, 7.284], [4.426, 1.811, 6.371], [4.299, 2.592, 7.794], [5.72, 2.302, 5.523], [7.143, 2.306, 23.762], [9.706, 0.873, 18.791], [1.89, 1.162, 24.181], [0.421, 8.548, 20.076], [3.642, 2.312, 23.762], [1.87, 10.069, 20.598], [1.758, 9.753, 16.794], [1.887, 6.416, 24.189], [0.14, 3.565, 22.183], [8.89, 8.855, 24.131], [5.421, 4.917, 20.574], [5.666, 1.237, 17.469], [3.534, 3.034, 20.103], [5.395, 1.162, 24.185], [6.848, 6.667, 17.918], [1.141, 4.859, 17.824], [0.378, 9.549, 18.374], [7.101, 3.668, 20.052], [5.796, 2.484, 15.385], [0.138, 6.091, 22.375], [3.638, 7.566, 23.759], [5.005, 3.187, 17.236], [8.891, 10.223, 22.653], [3.749, 6.126, 19.671], [6.508, 0.625, 19.155], [5.396, 2.394, 19.722], [1.347, 2.863, 17.323], [7.986, 5.383, 15.824], [8.888, 6.414, 24.192], [0.139, 2.308, 23.762], [5.392, 10.227, 22.656], [7.988, 10.021, 14.474], [5.39, 6.418, 24.189], [2.525, 2.022, 18.841], [0.315, 9.106, 15.387], [2.261, 7.544, 20.007], [7.143, 0.84, 22.364], [5.39, 3.604, 24.136], [8.891, 3.6, 24.145], [1.889, 10.229, 22.653], [1.887, 8.857, 24.125], [0.139, 8.817, 22.172], [7.141, 7.563, 23.761], [0.139, 0.844, 22.367], [8.89, 4.973, 22.67], [7.15, 3.563, 22.183], [5.386, 8.858, 24.131], [8.382, 2.157, 15.027], [3.641, 8.818, 22.173], [-0.093, 2.873, 18.95], [0.185, 4.862, 19.574], [2.056, 4.753, 20.49], [3.894, 4.283, 18.615], [7.093, 0.969, 15.877], [6.928, 4.023, 17.997], [7.145, 8.812, 22.175], [3.639, 6.09, 22.376], [6.7, 2.049, 12.415], [3.644, 0.844, 22.369], [5.39, 4.978, 22.667], [1.892, 3.603, 24.137], [0.483, 3.327, 15.458], [8.73, 4.782, 20.455], [2.807, 8.222, 15.924], [0.138, 7.565, 23.759], [2.243, 0.574, 15.382], [3.612, 9.209, 20.004], [8.889, 1.157, 24.183], [9.127, 9.852, 20.302], [7.142, 6.09, 22.375], [1.887, 4.976, 22.666], [3.642, 3.566, 22.18], [9.207, 7.287, 14.797], [7.235, 3.8, 13.911], [4.726, 4.094, 13.622], [2.866, 5.708, 16.078], [3.826, 1.837, 14.275], [6.624, 9.254, 18.501], [4.992, 7.629, 20.041], [5.248, 10.329, 20.551], [7.39, 7.693, 19.917], [3.771, 6.726, 17.842], [8.212, 0.624, 17.555], [3.439, 9.66, 18.084], [5.394, 5.037, 16.326], [7.999, 1.87, 19.8], [5.175, 8.304, 16.976], [0.362, 1.113, 17.067], [10.294, 0.91, 14.661], [2.165, 8.476, 13.786], [6.76, 7.843, 15.14], [10.006, 6.848, 19.558]]}, "notes_on_the_results": {"known_limit": "Where our DFT code holds a lanthanide's 4f shell in the core, it uses pslibrary's PAW files with an added f projector. That projector was set by agreement with VASP, so a repeat in VASP isn't wholly independent. "}, "run_times": ["melt and quench of 2 cells with the learned potential PET-MAD, 64 runs (164 atoms): 2,869 to 5,592 s each on 4 vCPUs (AMD EPYC, Intel Xeon).", "r²SCAN relaxation in our DFT code, 127 runs (164 atoms): 146 to 1,504 s each on 16 vCPUs (AMD EPYC, Intel Xeon).", "HSE06 single point in our DFT code, 4 runs (164 atoms): 504 to 680 s each on 16 vCPUs (AMD EPYC, Intel Xeon)."]}